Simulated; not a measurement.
{"formula": "ZnFeSnF6", "space_group": "C2", "property": "Mössbauer parameters", "of": {"nucleus": "119Sn"}, "method": {"name": "r²SCAN", "program": "dft", "known_error": "In our tests its isomer shifts missed 27 measured ones by 0.12 mm/s on average, and its splittings were typically a quarter off, and too large for tin(II)."}, "notes": ["The parameters are for atoms at rest. Velocities are for the γ ray of 23.87 keV. They are calculated without the U, on the structure and in the magnetic order that r²SCAN+U gave. The splitting has the sign of eQVzz, for the excited level's tabulated quadrupole moment Q of −132 mb (Stone, IAEA, INDC(NDS)-0833, 2021).", "The hyperfine field rests on the calculated magnetic order, leaves out its orbital and dipolar parts, and isn't given as a value. At Sb in Pd₂MnSb it was 15% too large (Phys. Rev. C 13, OSTI 7362589).", "The isomer shift is against CaSnO₃ or SnO₂, from the density at the nucleus by a straight line that is fitted to the measured shifts of 27 sites. How well it ranks similar crystals hasn't been tested.", "Spin–orbit coupling is left out, which can move the gradients at and beside Sn. In our tests it moved some heavy elements' by next to nothing, and Bi's in Bi₂Se₃ by over half.", "The gradients are those of the magnetic state, whose order, uneven filling of the orbitals or slight distortion can give a site a gradient or an asymmetry that the structure's symmetry forbids.", "Where the asymmetry is near 1, the signs and Vzz's axis say little.", "The remaining notes are on the crystal's structure and ground state.", "In our tests on five chlorides and bromides, the gap in r²SCAN with a U was up to 1.5 eV too narrow. We have tested no fluoride, whose gap may be several eV too narrow.", "r²SCAN+U can choose the wrong magnetic order, or give one to a crystal that really has none."], "caution": "The crystal's structure or ground state is in some doubt; see the notes after the results.", "values": {"sites": {"Sn": {"isomer_shift_mm_per_s": 4.45, "quadrupole_splitting_mm_per_s": -0.19, "Vzz_1e21_V_per_m2": 2.08, "asymmetry": 0.92, "Vzz_axis": "at 74° to its shortest bond (to F)", "contact_hyperfine_field_T": null}}}, "structure": {"cell": {"a": 5.347, "b": 9.553, "c": 5.071, "beta": 90.33}, "sites": [["Zn", "2a", 0, 0, 0], ["Fe", "2a", 0, 0.6714, 0], ["Sn", "2b", 0, 0.3464, 0.5], ["F", "4c", 0.1396, 0.8428, 0.7823], ["F", "4c", 0.1766, 0.5092, 0.7669], ["F", "4c", 0.1854, 0.1474, 0.7973]], "relaxed_in": "r²SCAN+U (U = 2.5 eV on Fe)", "starting_structure": "a calculated one from the Alexandria database"}, "ground_state": {"method": "r²SCAN+U", "program": "dft", "energy_above_hull_meV_per_atom": 59, "magnetic_order": "ferromagnetic", "kind_of_order_is_decided_in_this_method": false}, "notes_on_the_results": {"notes": ["At Sn the calculation gives a contact hyperfine field of +1.9 T, counted as positive along the crystal's net spin moment.", "By Löwdin's projections, Sn's valence shell holds 1.93 s and 0.88 p electrons, of which the p orbital along the axis of Vzz holds 0.28 electrons, and the two across it 0.30 each on average. These counts move charge from anions to cations, so they compare only between sites with like neighbours, and to about 0.03 electron. In our tests an imbalance of under 0.2 electron followed the gradient poorly. In a few test crystals an s electron was worth about +3.6 mm/s of shift, and a p electron −0.4.", "The remaining notes are on the crystal's structure and ground state.", "The magnetic order is undecided, since the lowest states are too close to rank with confidence.", "The gap depends on the order: in r²SCAN+U and on the same k-points, another state, with opposed spins and no net moment, has a gap that is 0.09 eV wider.", "The electrons with a U may settle in several states, and this is the lowest that a search found in this cell."]}, "run_times": {"this_property": ["r²SCAN single point (9 atoms, 72 k-points, spin-polarised): 52 s on 4 vCPUs (AMD EPYC).", "r²SCAN single point, 2 runs (9 atoms, 300 k-points, spin-polarised): 35 to 39 s each on 16 vCPUs (AMD EPYC).", "r²SCAN single point with electric field gradients (9 atoms, 300 k-points, spin-polarised): 36 s on 16 vCPUs (AMD EPYC).", "Together these used 33 vCPU-minutes."]}}